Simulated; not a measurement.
{"formula": "Ba2CuMgNi2F14", "space_group": "P-1", "property": "Bader charges", "method": {"name": "r²SCAN+U (U = 3 eV on Cu and 2.4 eV on Ni), with Bader's analysis of the density", "program": "our DFT code", "known_error": "In our tests on over 100 crystals, our DFT code's and VASP's mean charges of an element differed by 0.01 e in the median, and by about 0.3 e at most, in perchlorates, where our DFT code's match a calculation with all the electrons."}, "notes": ["Sites are numbered by element in the order of the structure's list, and are given only where an element's atoms differ by 0.05 e or more.", "A Bader charge is not an oxidation state: in a salt it's usually smaller, and in an alloy it also counts how the atoms share the space.", "Our own script averages the atoms' charges, and gives any maximum of the density on a bond between two like atoms of a non-metal or metalloid to those atoms.", "Electrons between the atoms, as in an electride, count as an atom's unless the density has a maximum there.", "The remaining notes are on the crystal's structure and ground state.", "r²SCAN+U can choose the wrong magnetic order, or give one to a crystal that really has none."], "caution": "The crystal's structure or ground state is in some doubt; see the notes after the results.", "values": {"mean_charges_e": {"Ba": 1.77, "Cu": 1.7, "Mg": 1.81, "Ni": 1.64, "F": -0.74}, "charges_of_unlike_sites_e": {"Cu1": 1.66, "Cu2": 1.74, "Ni1": 1.74, "Ni2": 1.54, "F1": -0.78, "F2": -0.75, "F3": -0.72, "F4": -0.77, "F5": -0.8, "F6": -0.67, "F7": -0.68, "F8": -0.77, "F9": -0.7, "F10": -0.82, "F11": -0.79, "F12": -0.7, "F13": -0.65, "F14": -0.72}, "mean_basin_volumes_Å3": {"Ba": 22.9, "Cu": 7.4, "Mg": 5.0, "Ni": 7.5, "F": 12.8}}, "structure": {"cell": {"a": 5.256, "b": 7.165, "c": 14.353, "alpha": 87.1, "beta": 86.47, "gamma": 69.24}, "sites": [["Ba", "2i", 0.272, 0.398, 0.3843], ["Ba", "2i", 0.3585, 0.3829, 0.874], ["Cu", "1a", 0, 0, 0], ["Cu", "1b", 0, 0, 0.5], ["Mg", "2i", 0.0173, 0.0232, 0.7431], ["Ni", "2i", 0.3519, 0.2372, 0.1212], ["Ni", "2i", 0.3774, 0.2177, 0.6273], ["F", "2i", 0.0399, 0.2346, 0.2009], ["F", "2i", 0.0408, 0.1002, 0.3777], ["F", "2i", 0.0744, 0.223, 0.5442], ["F", "2i", 0.0738, 0.8906, 0.1225], ["F", "2i", 0.1005, 0.3021, 0.7299], ["F", "2i", 0.1832, 0.4851, 0.0765], ["F", "2i", 0.2298, 0.1508, 0.0162], ["F", "2i", 0.2942, 0.4892, 0.5825], ["F", "2i", 0.3301, 0.765, 0.9593], ["F", "2i", 0.3435, 0.7651, 0.2897], ["F", "2i", 0.3821, 0.9582, 0.6692], ["F", "2i", 0.3779, 0.8498, 0.4858], ["F", "2i", 0.4632, 0.0065, 0.8402], ["F", "2i", 0.4787, 0.349, 0.2139]], "relaxed_in": "r²SCAN+U (U = 3 eV on Cu and 2.4 eV on Ni)", "starting_structure": "a calculated one from the Alexandria database"}, "ground_state": {"method": "r²SCAN+U", "program": "our DFT code", "energy_above_hull_meV_per_atom": 37, "magnetic_order": "ferrimagnetic", "kind_of_order_is_decided_in_this_method": false}, "notes_on_the_results": {"notes": ["The remaining notes are on the crystal's structure and ground state.", "The magnetic order is undecided, since the lowest states are too close to rank with confidence.", "The ground state's Fermi level lies about 0.3 eV below a gap of about 0.4 eV, with 1 hole between them for every 40 atoms.", "The crystal comes out as a metal with its U, which suits insulators: a U favours moments, and an order of charges or orbitals that would open a gap can be missed."]}, "run_times": {"this_property": ["Our DFT code, r²SCAN+U single point with Bader charges (40 atoms, 192 k-points, spin-polarised): 12 min on 16 vCPUs (AMD EPYC)."]}}